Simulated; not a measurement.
{"formula": "SnAs4Se7", "space_group": "P-3m1", "property": "phonon spectrum", "method": {"name": "harmonic phonons by finite displacements in r²SCAN+rVV10", "program": "Our DFT code for the forces and phonopy 4.13 for the interpolation, with our own scripts for the force constants and sums", "known_error": "In our tests of r²SCAN, 11 of 136 crystals with a measured structure had an imaginary mode, and in 7 crystals whose lowest mode was at 20i to 73i cm⁻¹, VASP's lay within 9 cm⁻¹ of it."}, "notes": ["The force constants are from frozen waves at 4 distinct wavevectors, on a superlattice that is at least 7 Å across.", "The LO–TO splitting is from Born charges and ε∞ found by perturbation theory in our DFT code with r²SCAN.", "The zone's boundary is listed only where a wave doubles the cell.", "The dispersion's lines are in the reciprocal axes of the conventional cell, and run from Γ up to the wave that doubles the primitive cell. A point with * is interpolated, which is least sure for the lowest branches, and can make a real mode imaginary. At ζ = 0 the longitudinal modes have their shift for that direction. On a superlattice under 10 Å across, a low mode with * can be off by half or more, as one was in our test of HfVGe.", "A negative frequency is an imaginary one.", "The values leave out spin–orbit coupling."], "caution": "Some of these results are doubtful; see the notes after them.", "values": {"has_imaginary_modes": true, "most_imaginary_frequency_cm-1": -67, "most_imaginary_at": "M", "highest_frequency_cm-1": 245, "optical_frequencies_at_gamma_cm-1": [-41, -41, -7, -7, 29, 36, 36, 51, 51, 60, 60, 67, 72, 72, 97, 104, 104, 118, 140, 140, 142, 142, 146, 146, 147, 147, 155, 156, 170, 222, 229, 237, 245], "frequencies_at_zone_boundary_cm-1": {"M": [-67, -52, -39, -18, 60, 66, 68, 68, 76, 84, 86, 86, 88, 94, 96, 101, 109, 111, 114, 116, 119, 124, 130, 133, 134, 139, 140, 143, 148, 153, 154, 157, 181, 202, 205, 221], "L": [-67, -50, -39, -29, 62, 66, 68, 68, 76, 84, 84, 86, 91, 93, 95, 101, 109, 112, 114, 115, 121, 122, 130, 134, 134, 139, 140, 143, 148, 153, 154, 157, 181, 202, 205, 221], "A": [-23, -23, -12, -12, 18, 21, 26, 26, 26, 26, 36, 36, 60, 60, 68, 72, 72, 96, 106, 106, 119, 140, 140, 141, 141, 146, 146, 147, 147, 155, 167, 176, 227, 228, 237, 245]}, "dispersion_cm-1": {"(ζ, 0, 0)": {"ζ = 0": [-41, -9, -7, 0, 0, 0, 29, 36, 36, 51, 51, 61, 61, 67, 72, 73, 97, 104, 104, 118, 140, 140, 141, 142, 146, 146, 147, 147, 155, 156, 170, 189, 222, 229, 237, 245], "ζ = 1/4*": [25, 40, 45, 49, 53, 57, 65, 66, 69, 84, 85, 91, 92, 95, 102, 104, 105, 106, 116, 122, 124, 128, 133, 134, 136, 138, 140, 152, 170, 176, 179, 184, 201, 205, 207, 213], "ζ = 1/2": [-67, -52, -39, -18, 60, 66, 68, 68, 76, 84, 86, 86, 88, 94, 96, 101, 109, 111, 114, 116, 119, 124, 130, 133, 134, 139, 140, 143, 148, 153, 154, 157, 181, 202, 205, 221]}, "(ζ, ζ, 0)": {"ζ = 0": [-41, -9, -7, 0, 0, 0, 29, 36, 36, 51, 51, 61, 61, 67, 72, 73, 97, 104, 104, 118, 140, 140, 141, 142, 146, 146, 147, 147, 155, 156, 170, 189, 222, 229, 237, 245], "ζ = 1/3*": [39, 53, 53, 62, 62, 80, 82, 89, 89, 91, 91, 101, 103, 103, 104, 110, 110, 118, 118, 129, 130, 130, 131, 131, 133, 134, 135, 137, 137, 143, 143, 152, 161, 167, 167, 167], "ζ = 1/2": [-67, -52, -39, -18, 60, 66, 68, 68, 76, 84, 86, 86, 88, 94, 96, 101, 109, 111, 114, 116, 119, 124, 130, 133, 134, 139, 140, 143, 148, 153, 154, 157, 181, 202, 205, 221]}, "(0, 0, ζ)": {"ζ = 0": [-41, -41, -7, -7, 0, 0, 0, 29, 36, 36, 51, 51, 61, 61, 67, 73, 73, 97, 104, 104, 119, 140, 140, 142, 142, 146, 146, 147, 147, 155, 167, 176, 227, 229, 237, 245], "ζ = 1/4*": [-35, -35, -9, -9, 9, 9, 10, 26, 36, 36, 45, 45, 61, 61, 67, 72, 72, 97, 105, 105, 119, 140, 140, 142, 142, 146, 146, 147, 147, 155, 167, 176, 227, 229, 237, 245], "ζ = 1/2": [-23, -23, -12, -12, 18, 21, 26, 26, 26, 26, 36, 36, 60, 60, 68, 72, 72, 96, 106, 106, 119, 140, 140, 141, 141, 146, 146, 147, 147, 155, 167, 176, 227, 228, 237, 245]}}, "density_of_states": {"bin_width_cm-1": 20, "percent_of_modes": [1, 4, 6, 12, 13, 13, 21, 10, 5, 6, 5, 1, 0], "percent_imaginary": 2.7}, "mean_frequency_cm-1": null, "zero_point_energy_meV_per_atom": null, "vibrational_entropy_J_per_K_mol_atoms": null, "isochoric_heat_capacity_J_per_K_mol_atoms": null}, "structure": {"cell": {"a": 3.837, "c": 22.207}, "sites": [["Sn", "1a", 0, 0, 0], ["As", "2d", "1/3", "2/3", 0.1644], ["As", "2d", "1/3", "2/3", 0.4222], ["Se", "1b", 0, 0, 0.5], ["Se", "2c", 0, 0, 0.2275], ["Se", "2d", "1/3", "2/3", 0.6422], ["Se", "2d", "1/3", "2/3", 0.9148]], "relaxed_in": "r²SCAN+rVV10", "starting_structure": "a calculated one from the Alexandria database"}, "ground_state": {"method": "r²SCAN+rVV10", "program": "our DFT code", "energy_above_hull_meV_per_atom": 66, "magnetic_order": "none"}, "notes_on_the_results": {"notes": ["There are imaginary modes at 4 of the 4 wavevectors that were calculated. The lowest calculated mode is 67i cm⁻¹ at M. It has 84% of its kinetic energy on As and 16% on Se. As moves furthest. So the crystal would distort at 0 K, unless zero-point motion prevents it. Heat can make such a structure stable, which harmonic phonons can't show.", "The optical frequencies at Γ are without the shift of the longitudinal modes, which takes none above the highest.", "The sums over the modes don't count as values, since they need every mode to be real. With every imaginary mode, which is 2.7% of all, taken as a real one of the same size, the sums over the zone give a mean frequency of 114 cm⁻¹, a zero-point energy of 21.2 meV per atom, and at 298 K an entropy of 43.3 and a heat capacity of 24.2 J/(K·mol of atoms).", "The remaining notes are on the crystal's structure and ground state.", "In r²SCAN+rVV10, a gap as narrow as this crystal's is often half the real one, or less."]}, "run_times": {"this_property": ["Our DFT code, r²SCAN+rVV10 single point, 48 runs: from 14 s (12 atoms, 288 k-points) to 3.7 min (24 atoms, 144 k-points) on 16 vCPUs (Intel Xeon), summing to 79 min.", "Our DFT code, r²SCAN DFPT permittivity and Born charges with their ground state (12 atoms, 200 k-points, 768-point k-mesh for the density and further k-points of its own for the field's response): 2.5 min on 16 vCPUs (Intel Xeon).", "phonopy, phonon spectrum and thermal properties from given force constants (12 atoms): 9 s on 4 vCPUs (Intel Xeon).", "phonopy, phonon density of states from given force constants (12 atoms): 4 s on 4 vCPUs (Intel Xeon).", "phonopy, phonon dispersion from given force constants (12 atoms): 2 s on 4 vCPUs (Intel Xeon).", "Together these used 22 vCPU-hours."]}}